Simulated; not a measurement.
{"step": "Al(C2H5)2(EtCp)* → Al(C2H5)2* + (EtCp)*", "abbreviations": {"EtCp": "ethylcyclopentadienyl, C7H9"}, "face": "NiAl(110)", "about": "Part of a network of reactions for the thermal atomic layer deposition of NiAl on itself. The slab was cut from the crystal at rev-vdW-DF2's lattice (a = 2.881 Å), and is 6.2 Å thick, with its lowest 50% of atoms held and Al and Ni outermost. In rev-vdW-DF2 it had the lowest surface energy of 8 endings of 5 low-index faces that aren't polar, each in its smallest cell, at chemical potentials midway between those of the film's equilibria with its two neighbouring solids. In rev-vdW-DF2's tests of this slab with Cl, CO and an adatom, a finer k-mesh than the energies' moved an energy of adsorption by up to 0.02 eV (1.2%), a wider cell (where the site was the same) by 0.01 eV (1.1%), and more held layers by 0.04 eV (2.9%), where the percentages are of those energies' mean size.", "method": "Plane-wave PAW DFT in our DFT code. rev-vdW-DF2 made the structures and vibrations, from starts that learned potentials proposed, and r²SCAN+rVV10, optB88-vdW and RPBE are single points on those structures. optB88-vdW is close kin to rev-vdW-DF2, so their agreement shows little, and RPBE has no dispersion, so it binds large fragments too weakly. A star marks what is adsorbed. Each fragment is alone in its cell on a clean face, where a film that grows is crowded and rough. Energies are electronic, with no zero-point energy unless they say so. The slab is Al56Ni56, with its lowest 56 atoms held, in a cell of 1.64 nm² by 25 Å, with a dipole correction. Its k-mesh is 2×2 shifted for structures and 3×3 for energies, which are extrapolated from a Gaussian smearing of 0.2 eV. Each energy had a search for lower electronic states. rev-vdW-DF2's also tested for a magnet, and the other methods have spin only where it found one. Wavenumbers are with the slab held still, so by the reduced mass the stretch of a bond to one of its atoms is too low, by up to about half where that atom is much the lighter. Reactants and products are each at their lowest found, and apart, from runs that aren't among those timed here. Free molecules and solids were relaxed in rev-vdW-DF2 too, in cells and meshes of their own, and each method has one cutoff for them and the slab. Atoms count as bonded within 1.22 times the sum of their covalent radii plus 0.1 Å, and hollows of different stacking aren't told apart.", "search": "The learned potential PET-MAD began 32 scans, and refined the lowest, which it also tried at 24 other places. Another learned potential climbed from 32 copies of the lowest tops. DFT tried 3 of the lowest paths, and a lower one may exist. Moves between sites and conformers are taken to be faster than the step. One calculator jumped between all these structures, which is the likely cause of any warning on its trajectory's energy.", "known_errors": ["Against 15 barriers of small molecules on Ru, Rh, Ir and NiAl, derived from measurements (three are those of functionals that match molecular beams, one of them RPBE), the mean absolute error was 0.41 eV (46% of the mean size) in rev-vdW-DF2, 0.50 (55%) in r²SCAN+rVV10, 0.35 (39%) in optB88-vdW and 0.16 (18%) in RPBE. On average rev-vdW-DF2 put the 7 from the gas 0.56 eV (77%) too low, the 5 splittings on the surface 0.29 eV (31%) too low and the 3 recombinations 0.28 eV (22%) too high. In rev-vdW-DF2, 29 differences between them of over 0.2 eV (0.87 on average) were 58% off, and 86% had the right sign. So rev-vdW-DF2 missed our pass mark (0.2 eV and 25%, with differences under 50% off and 85% right in sign). RPBE met it. Trends between faces are barely tested. No measured case had a halogen, a precursor or a large ligand, or was on Mo or a silicide.", "In all 26 whole reactions that were checked against tabulated enthalpies (of metal halides, carbonyls and RuO₄), all four methods put the way from the gaseous precursor to the film too far uphill, by a mean 1.6 to 1.9 eV a molecule (47% to 57% of the mean size). Their spread doesn't show this error, and how it's shared among the steps is unknown.", "A random 162 steps were searched again on PET-MAD alone, about three times as hard and from another seed. In rev-vdW-DF2 its top was over 0.1 eV lower (about 14% of a typical barrier) in 24, and that much higher in 11. Only 10 of the lower ones were converged saddles that lead to the products, and those were at most 0.5 eV lower.", "As a test of the program alone, VASP made r²SCAN+rVV10 single points on the same structures for 1099 steps of smaller fragments without spin. Its barriers differed from our DFT code's by a mean 0.004 eV (0.6% of their mean size), and by at most 0.03."], "outcome": "On the lowest proposed path DFT couldn't converge this step's saddle, so the barrier is only an estimate, which may be too high or too low. The top is no stationary point: DFT relaxed it with its reacting coordinates held where PET-MAD's path was highest, and with springs on any other bond within the adsorbate that was about to part. Its distances from the slab were held too, as a first relaxation slid away from that point or was otherwise unsound. ", "reaction_energy_eV": {"rev-vdW-DF2": -0.28, "r²SCAN+rVV10": -0.33, "optB88-vdW": -0.23, "RPBE": -0.42, "range": "0.19 eV, 60% of their mean size (0.10 eV without RPBE)", "signs": "agree"}, "in_rev-vdW-DF2": {"apart": {"Al(C2H5)2(EtCp)*": "Al to 2 Al and 2 Ni; C to 1 Al; C to 1 Ni (×2); C to 1 Al and 1 Ni", "Al(C2H5)2*": "Al to 2 Al and 2 Ni", "(EtCp)*": "C to 1 Al; C to 1 Ni (×2); C to 1 Al and 1 Ni (×2)"}, "at_the_top": {"bonds_to_the_slab_Å": {"Al1–Ni(s)": [2.33], "Al1–Al(s)": [2.94], "C26–Ni(s)": [2.12], "C28–Al(s)": [2.08], "C30–Ni(s)": [2.15]}, "own_bonds_Å": {"Al1–C2": 2.0, "C2–C5": 1.54, "Al1–C9": 2.01, "C9–C12": 1.53, "C16–C20": 1.52, "C20–C23": 1.5, "C23–C24": 1.43, "C24–C26": 1.43, "C26–C28": 1.49, "C23–C30": 1.44, "C28–C30": 1.5}, "bader_charge_e": -0.29, "bader_charges_e": {"Al1": 2.04, "C2": -0.65, "C5": 0.02, "C9": -0.63, "C12": 0.03, "C16": 0.02, "C20": 0.05, "C23": -0.1, "C24": -0.17, "C26": -0.13, "C28": -0.54, "C30": -0.14}, "work_function_eV": {"clean": 4.87, "with_it": 4.29}, "d_band_centre_of_the_bonded_atoms_when_clean_eV": -1.54, "largest_move_of_a_slab_atom_Å": 0.22, "wavenumbers_cm-1": "67i 29 39 47 65 67 75 80 94 101 119 143 155 168 173 201 212 215 251 262 274 307 318 412 510 513 541 555 585 601 618 729 733 760 804 830 856 880 882 897 917 928 933 971 972 987 990 1042 1045 1051 1139 1150 1158 1165 1201 1210 1229 1231 1270 1306 1325 1358 1362 1366 1381 1388 1397 1417 1432 1443 1445 1448 1451 1454 2850 2869 2880 2888 2899 2909 2915 2917 2922 2926 2952 2965 2965 2985 2989 3031 3060 3084 3105"}}, "notes": ["Whatever has over nine atoms other than H is in a wider cell than the rest. Each energy is taken against its own cell's clean slab.", "In RPBE the reactant lies above the free molecule at this structure, so that method's rates here mean little.", "No barrier was sought between the gas and its adsorbed state."], "doubts": ["Some of these results are doubtful; see the notes after them."], "notes_on_the_results": {"doubts": ["Al(C2H5)2(EtCp)* is 0.21 eV higher in rev-vdW-DF2 in the lowest pose found with no bond past the usual limit."]}, "run_times": ["a search for a fragment's poses with the learned potential PET-MAD (143 atoms): 1,449 s on 16 vCPUs (AMD EPYC).", "a search for a step's saddles with the learned potential PET-MAD (143 atoms): 1,867 s on 16 vCPUs (AMD EPYC).", "rev-vdW-DF2 search for a saddle and its ends in our DFT code, with the learned potential PET-MAD choosing the steps, 3 runs (143 atoms): 274 to 5,227 s each on 16 vCPUs (AMD EPYC).", "rev-vdW-DF2 relaxation of a slab in our DFT code (112 atoms): 39 s on 16 vCPUs (AMD EPYC).", "rev-vdW-DF2 single point on a slab in our DFT code, with a search for lower electronic states, 3 runs (112 to 143 atoms): 30 to 773 s each on 16 vCPUs (AMD EPYC).", "r²SCAN+rVV10 single point on a slab in our DFT code, with a search for lower electronic states, 2 runs (112 to 143 atoms): 181 to 572 s each on 16 vCPUs (AMD EPYC).", "optB88-vdW single point on a slab in our DFT code, with a search for lower electronic states, 2 runs (112 to 143 atoms): 49 to 81 s each on 16 vCPUs (AMD EPYC).", "RPBE single point on a slab in our DFT code, with a search for lower electronic states, 2 runs (112 to 143 atoms): 39 to 75 s each on 16 vCPUs (AMD EPYC).", "searches for saddles and their ends with a learned potential, and not DFT (143 atoms): 27 s on one shared H100.", "rev-vdW-DF2 relaxation of a held top in our DFT code, with the learned potential PET-MAD choosing the steps (143 atoms): 149 s on 16 vCPUs (Intel Xeon).", "rev-vdW-DF2 force constants of an adsorbate by finite differences in our DFT code, 6 runs (143 atoms): 754 to 2,286 s each on 16 vCPUs (AMD EPYC, Intel Xeon)."]}